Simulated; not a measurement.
{"formula": "LuVO4", "space_group": "I4_1/amd", "property": "the band gap in LAK, TASK, mTASK or HLE17, semilocal stand-ins for a hybrid", "method": {"name": "a meta-GGA made for gaps, starting from the crystal as relaxed in r²SCAN", "program": "VASP 6.6.1", "settings": {"functional": "TASK"}, "run_in": "TASK", "in_general": "Each meta-GGA is self-consistent on the ground state's structure and magnetic order, without spin–orbit coupling. In our tests against measured gaps, mean errors for s–p semiconductors and wide-gap insulators were: TASK +0.1 and −0.5 eV, mTASK +0.4 and +0.5, LAK −0.2 and −2.4, HLE17 −0.3 and −1.7, and r²SCAN −0.6 and −2.5. All were low for oxides with empty d shells, and TASK averaged −0.7 in oxides and fluorides. VASP gives the levels, and our own scripts find the band edges. Any check in GPAW calls Libxc through a wrapper of our own for LAK and HLE17, and makes some of its PAW files afresh."}, "values": {"band_gap_in_TASK_in_eV": 3.8, "excess_of_the_least_direct_gap_over_the_band_gap_in_TASK_in_eV": 0}, "structure": {"origin_choice": 2, "cell": {"a": 7.016, "c": 6.215}, "sites": [["Lu", "4a", 0, 0.75, 0.125], ["V", "4b", 0, 0.25, 0.375], ["O", "16h", 0, 0.0631, 0.1996]], "relaxed_in": "r²SCAN", "starting_structure": "a measured one from the Crystallography Open Database"}, "notes_on_the_results": {"notes": ["Band gap in TASK, by VASP, on the structure that r²SCAN gave: 3.80 eV, direct, at Γ.", "Band gap in r²SCAN itself, by our DFT code in the ground state: 3.32 eV, direct, at Γ."]}, "run_times": {"this_calculation": ["VASP, TASK ground state and band-edge search (12 atoms, 4×4×4 k-mesh): 4.3 min on 16 vCPUs (AMD EPYC)."]}}